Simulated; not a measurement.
{"formula": "GdPdPtIn", "space_group": "P6_3mc", "property": "relaxed structure and formation energy", "method": {"name": "r²SCAN", "program": "our DFT code", "known_error": "On alloys and other crystals with few anions or none in our tests, it missed measured formation enthalpies by 0.05 eV per atom and volumes by 1.5% on average. Its competing phases and elements may have used any of our builds. Put on one zero, their energies agreed within 0.13 meV per atom in nine of ten, but about one magnetic run in fifty ended in another state."}, "notes": ["A learned potential took the relaxation's first steps, and DFT finished it. No distortion of lower symmetry was looked for, except any that an order of spins or orbitals brings, so the crystal may be unstable against one.", "The values with spin–orbit coupling rest on a further run, with no atom moved and the spins started along c. All the others leave it out. In our tests on six compounds, our DFT code and VASP differed by 0.01 eV per atom on average in the coupling's effect on the formation energy.", "The hull is built from a list of measured and predicted phases of these elements, in the same method. Most of those were relaxed by a learned potential and then loosely by DFT, which in a few left the potential's cell as it was.", "In our tests the cohesive energies of 22 transition metals missed by 0.4 eV per atom on average, and a compound carries its elements' errors in proportion.", "The states at the Fermi level are averaged over about 0.1 eV.", "Our list of phases has no other structure of this formula, so none was compared.", "r²SCAN can choose the wrong magnetic order in a metal."], "caution": "Some of these results are doubtful; see the notes after them.", "structure": {"cell": {"a": 4.577, "c": 9.035}, "sites": [["Gd", "2b", "1/3", "2/3", 0], ["Pd", "2b", "1/3", "2/3", 0.3356], ["Pt", "2b", "1/3", "2/3", 0.6611], ["In", "2a", 0, 0, 0.2457]], "relaxed_in": "r²SCAN", "before_relaxation": {"source": "a calculated one from the Open Quantum Materials Database", "space_group": "P6_3mc", "cell": {"a": 4.61, "c": 9.045}, "sites": [["Gd", "2b", "1/3", "2/3", 0], ["Pd", "2b", "1/3", "2/3", 0.3362], ["Pt", "2b", "1/3", "2/3", 0.6583], ["In", "2a", 0, 0, 0.245]]}}, "values": {"formation_energy_eV_per_atom": -0.953, "energy_above_hull_meV_per_atom": 0, "cohesive_energy_eV_per_atom": 5.0, "band_gap_eV": 0.0, "states_at_fermi_level_per_eV_per_atom": 0.52, "unenhanced_sommerfeld_coefficient_mJ_per_K2_per_mol_of_atoms": 1.23, "density_g_per_cm3": 11.62, "volume_Å3_per_atom": 20.49, "magnetic_order": "ferromagnetic", "kind_of_order_is_decided_in_this_method": false, "net_moment_μB_per_formula_unit": 7.27, "formation_energy_with_spin_orbit_eV_per_atom": -0.937, "band_gap_with_spin_orbit_eV": 0.0, "states_at_fermi_level_with_spin_orbit_per_eV_per_atom": 0.54, "dimensions_of_bonding": 3, "is_polar": true, "nearest_neighbours_Å": {"Pt–In": 2.75, "Pd–In": 2.76, "Gd–Pt": 3.02}, "neighbours": {"Gd": "4 Pt (3 at 3.02 and 1 at 3.06 Å), 4 Pd at 3.03 Å and 6 In (3 at 3.45 and 3 at 3.50 Å)", "Pd": "3 In at 2.76 Å, 4 Pt (1 at 2.94 and 3 at 3.08 Å) and 4 Gd at 3.03 Å", "Pt": "3 In at 2.75 Å, 4 Pd (1 at 2.94 and 3 at 3.08 Å) and 4 Gd (3 at 3.02 and 1 at 3.06 Å)", "In": "3 Pt at 2.75 Å, 3 Pd at 2.76 Å and 6 Gd (3 at 3.45 and 3 at 3.50 Å)"}, "lowest_mixture_of_other_formulas": [{"formula": "GdPtIn", "space_group": "P-62m", "share_of_atoms": 0.466, "formation_energy_eV_per_atom": -1.084, "structure_is_from": "the Materials Project"}, {"formula": "Pd13In9", "space_group": "P-3m1", "share_of_atoms": 0.231, "formation_energy_eV_per_atom": -0.588, "structure_is_by_analogy": true}, {"formula": "GdPd3", "space_group": "Pm-3m", "share_of_atoms": 0.151, "formation_energy_eV_per_atom": -0.851, "structure_is_from": "the Materials Project"}, {"formula": "Gd3Pt5", "space_group": "P-62m", "share_of_atoms": 0.151, "formation_energy_eV_per_atom": -1.206, "structure_is_by_analogy": true}], "energy_above_that_mixture_meV_per_atom": 0}, "notes_on_the_results": {"notes": ["The formation energy is relative to ferromagnetic hcp Gd, fcc Pd (ferromagnetic in r²SCAN, unlike the real metal; the moments lower that metal by about 10 meV per Pd atom), fcc Pt and tetragonal In.", "The magnetic order is undecided, since the lowest states are too close to rank with confidence."]}, "run_times": {"relaxation_and_ground_state": ["The learned potential PET-OMat, first guess at the structure, which DFT may not use (8 atoms): 13 s on 4 vCPUs (AMD EPYC).", "Our DFT code, r²SCAN single point, 5 runs (8 atoms, spin-polarised): from 20 s (75 k-points) to 58 s (726 k-points) on 4 vCPUs (Intel Xeon), summing to 3.0 min.", "Our DFT code, r²SCAN single point, 5 runs (16 atoms, spin-polarised): from 18 s (128 k-points, light settings) to 69 s (432 k-points) on 16 vCPUs (Intel Xeon), summing to 3.7 min.", "Our DFT code, r²SCAN relaxation, 2 runs (spin-polarised): 12 s (8 atoms, 320 k-points, 5 steps) and 94 s (16 atoms, 432 k-points, 4 steps) on 16 vCPUs (Intel Xeon).", "Our DFT code, r²SCAN single point with band energies (8 atoms, 864 k-points, bands at 128 k-points, spin-polarised): 41 s on 16 vCPUs (Intel Xeon).", "Our DFT code, r²SCAN single point with density of states (8 atoms, 196 k-points, 1,568-point k-mesh for the density of states, spin-polarised): 16 s on 16 vCPUs (Intel Xeon).", "Our DFT code, r²SCAN+SOC single point with density of states (8 atoms, 196 k-points, 1,568-point k-mesh for the density of states): 41 s on 16 vCPUs (Intel Xeon).", "Together these used 2.1 vCPU-hours."]}}